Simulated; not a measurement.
{"formula": "KSr2NpO5", "space_group": "Immm", "property": "Bader charges", "method": {"name": "r²SCAN+U (U = 1 eV on Np), with Bader's analysis of the density", "program": "our DFT code", "known_error": "In our tests on over 100 crystals, our DFT code's and VASP's mean charges of an element differed by 0.01 e in the median, and by about 0.3 e at most, in perchlorates, where our DFT code's match a calculation with all the electrons."}, "notes": ["A Bader charge is not an oxidation state: in a salt it's usually smaller, and in an alloy it also counts how the atoms share the space.", "Our own script averages the atoms' charges, and gives any maximum of the density on a bond between two like atoms of a non-metal or metalloid to those atoms.", "The values leave out spin–orbit coupling.", "The remaining notes are on the crystal's structure and ground state.", "The ground state's moments on neptunium are the spins alone, without the orbital moments that spin–orbit coupling brings. The real moments on neptunium, and their order, may be quite different, or they may vanish.", "With spin–orbit coupling a gap in r²SCAN+U is usually too narrow, so it needn't be nearer the real one than the gap without.", "r²SCAN+U can choose the wrong magnetic order, or give one to a crystal that really has none."], "values": {"mean_charges_e": {"K": 0.86, "Sr": 1.59, "Np": 2.62, "O": -1.33}, "mean_basin_volumes_Å3": {"K": 22.0, "Sr": 18.1, "Np": 14.8, "O": 17.4}}, "structure": {"cell": {"a": 4.349, "b": 6.252, "c": 11.767}, "sites": [["K", "2a", 0, 0, 0], ["Sr", "4j", 0.5, 0, 0.2789], ["Np", "2c", 0.5, 0.5, 0], ["O", "2d", 0.5, 0, 0.5], ["O", "8l", 0, 0.2226, 0.3637]], "relaxed_in": "r²SCAN+U (U = 1 eV on Np)", "starting_structure": "a calculated one from the Alexandria database"}, "ground_state": {"method": "r²SCAN+U", "program": "our DFT code", "energy_above_hull_meV_per_atom": 55, "magnetic_order": "antiferromagnetic"}, "run_times": {"this_property": ["Our DFT code, r²SCAN+U single point with Bader charges (18 atoms, 144 k-points, spin-polarised): 36 s on 16 vCPUs (Intel Xeon)."]}}